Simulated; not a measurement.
{"formula": "Ba6NiPd", "space_group": "P-31c", "property": "magnetic moments under pressure", "method": {"name": "r²SCAN, from cells of slightly less and more volume with the shape and atoms relaxed, at 0 K", "program": "dft", "known_error": "In our tests of r²SCAN on three strongly magnetic metals, the net moment's fall with pressure was within 12% of the measured one in two of them, but three times too small in YFe₂, and in 29 crystals whose d ln m/d ln V was 1 or more, another meta-GGA found no magnetic order in half, and typically differed by a factor of two in the rest."}, "notes": ["The remaining notes are on the crystal's structure and ground state.", "r²SCAN can give a metal moments that are too large, or that the real one lacks, and can choose the wrong order."], "structure": {"cell": {"a": 7.812, "c": 14.953}, "sites": [["Ba", "12i", 0.0099, 0.3306, 0.1229], ["Ni", "2b", 0, 0, 0], ["Pd", "2c", "1/3", "2/3", 0.25]], "relaxed_in": "r²SCAN", "starting_structure": "a calculated one from the Alexandria database"}, "values": {"log_moment_slope_with_log_volume": 0.58, "hydrostatic_bulk_modulus_GPa": 12.8}, "ground_state": {"method": "r²SCAN", "program": "dft", "energy_above_hull_meV_per_atom": 38, "magnetic_order": "ferromagnetic"}, "notes_on_the_results": {"notes": ["With 2% less and more volume (steps of 0.02 in ln V), and the shape and atoms relaxed, in the same magnetic order, the pressure changes by +0.27 and −0.25 GPa, which is a bulk modulus of 12.8 GPa. Each 1% of volume changes a by 0.36% and c by 0.28%.", "The integral of the spin density's size, which is 0.36 μB per atom, changes by −1.37% when squeezed and by +0.95% when stretched, so d ln m/d ln V is 0.58. The net moment changes by +0.044 and −0.047 μB per formula unit."]}, "run_times": {"this_property": ["r²SCAN relaxation in a fixed cell, 5 runs (16 atoms, 150 k-points, spin-polarised): from 55 s (2 steps) to 1.8 min (3 steps) on 16 vCPUs, summing to 6.1 min."]}}